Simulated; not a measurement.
{"formula": "CuSeF", "space_group": "C2/m", "property": "magnetic ground state among collinear orders", "method": {"name": "r²SCAN+rVV10", "program": "dft", "known_error": "On oxides and halides that come out as metals without a U in our tests, it told rightly whether a magnet has a net moment or is an antiferromagnet in 25 of 44, and gave moments to 32 of 38 that have no magnetic order. Its competing phases and elements may have used any of our builds. Put on one zero, their energies agreed within 0.13 meV per atom in nine of ten, but about one magnetic run in fifty ended in another state."}, "notes": ["The moments are spins alone, and a site's is that within a sphere whose radius is about 0.4 of its atom's shortest bond.", "Without a U, r²SCAN+rVV10 can turn an insulating oxide or halide with moments into a metal."], "caution": "Some of these results are doubtful; see the notes after them.", "values": {"magnetic_order": "antiferromagnetic", "kind_of_order_is_decided_in_this_method": true, "net_moment_μB_per_formula_unit": 0.0, "site_moments_μB": {"Cu": [0.21, -0.21], "Se": [0.08, -0.08]}, "list_of_orders": [{"order": "the ground state's order (spins opposed in all of the Cu–Cu pairs at 2.90 Å and none at 3.17 Å)", "energy_meV_per_magnetic_atom": -1.6}, {"order": "no moments", "energy_meV_per_magnetic_atom": 0}, {"order": "spins opposed in none of the Cu–Cu pairs at 2.90 Å and all at 3.17 Å", "energy_meV_per_magnetic_atom": 1.4}]}, "structure": {"cell": {"a": 10.19, "b": 3.186, "c": 6.666, "beta": 118.82}, "sites": [["Cu", "4i", 0.0908, 0, 0.3851], ["Se", "4i", 0.436, 0, 0.1057], ["F", "4i", 0.3118, 0, 0.4012]], "relaxed_in": "r²SCAN+rVV10", "starting_structure": "a calculated one from the Alexandria database"}, "ground_state": {"method": "r²SCAN+rVV10", "program": "dft", "energy_above_hull_meV_per_atom": 84}, "notes_on_the_results": {"notes": ["By their coarse meshes of k-points, the list's energies can be several meV off.", "Spins are opposed in all of the Cu–Cu pairs at 2.92 Å and in none at 3.19 Å. The spins form alternating (1 0 −1) layers, 3.3 Å apart. DFT often gives a metal weak moments that the real one lacks, so this one's may not be real.", "This is the lowest state found from 13 collinear starts. The list's distances and energies, per Cu, are from rougher runs with fewer k-points, on the structure relaxed from parallel spins. With the two compared states relaxed and with the full k-points, this state lies 4.1 meV per Cu below the state without moments."]}}